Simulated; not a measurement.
{"formula": "Ni3Ir2", "space_group": "R-3m", "property": "surface energy and work function", "of": {"face": "(1 0 -1 1)", "termination": "half a plane of Ni, with Ni at 0.45 Å and Ir at 0.91 Å beneath it as cut"}, "method": {"name": "r²SCAN on a slab", "program": "dft", "known_error": "In our r²SCAN tests on four faces of Fe and Ni, work functions were 0.25 to 1.0 eV too low, and Fe's mean surface energy matched measurement; other magnets' are untested."}, "notes": ["The slab was started in the crystal's magnetic order, and no other was tried at the face.", "The surface stress is rough: in our test on one face of a metal, it went from 0.8 to 1.9 N/m with the mesh and the thickness.", "The moments are sizes, for each element's outermost atoms, however deep those lie. Each is within a sphere whose radius is about 0.4 of its atom's shortest bond, so a change in that bond at the face changes the value by that alone.", "The cut leaves half of one plane on each side, and a face that ends in a whole plane can have very different values.", "The cut breaks 29.3 Ni–Ni (2.47 to 2.63 Å), 18.3 Ni–Ir (2.59 to 2.60 Å) and 14.6 Ir–Ir (2.63 Å) bonds per nm², for the two new faces together.", "The slab is bare and stoichiometric. A learned potential (PET-OMat) chose its cut and starting positions, from which r²SCAN relaxed it. A reconstruction may have been missed, and no other thickness was tried.", "The values leave out spin–orbit coupling.", "The remaining notes are on the crystal's structure and ground state.", "r²SCAN can give a metal moments that are too large, or that the real one lacks, and can choose the wrong order."], "values": {"surface_energy_J_per_m2": 2.6, "work_function_eV": 4.9, "tensile_surface_stress_averaged_over_directions_N_per_m": 1.9, "outer_atoms_move_out_from_slab_middle_A": {"Ni": -0.26}, "moment_within_spheres_of_topmost_atoms_μB": {"Ni": 0.94, "Ir": 0.45}, "their_moment_within_spheres_in_the_crystal_μB": {"Ni": 0.94, "Ir": 0.47}}, "structure": {"cell": {"a": 2.631, "c": 31.076}, "sites": [["Ni", "3a", 0, 0, 0], ["Ni", "6c", 0, 0, 0.1979], ["Ir", "6c", 0, 0, 0.4011]], "relaxed_in": "r²SCAN", "starting_structure": "a calculated one from the Alexandria database", "slab": {"atoms": 50, "thickness_A": 11.4, "surface_cell": {"a": 2.63, "b": 20.77, "gamma": 90.0}}}, "ground_state": {"method": "r²SCAN", "program": "dft", "energy_above_hull_meV_per_atom": 58, "magnetic_order": "ferromagnetic"}, "notes_on_the_results": {"notes": ["Another cut of this face gives 2.61 J/m², as the mean of its two sides."]}, "run_times": {"this_property": ["The learned potential PET-OMat, first guess at the structure, which DFT may not use (5 atoms): 7 s on 4 vCPUs (Intel Xeon).", "The learned potential PET-OMat, screening and relaxations of candidate slabs, 3 runs (at most 96 atoms): from 26 s (1 face) to 99 s (14 faces) on 16 vCPUs (AMD EPYC), summing to 2.8 min.", "r²SCAN relaxation in a fixed cell (25 atoms, 56 k-points, spin-polarised, cell with vacuum, 4 steps): 7 s on one H100 GPU.", "r²SCAN relaxation in a fixed cell, 3 runs (spin-polarised, cell with vacuum): from 13 s (10 atoms, 196 k-points, 5 steps) to 4.4 min (50 atoms, 28 k-points, 5 steps) on 16 vCPUs, summing to 8.4 min.", "r²SCAN single point (25 atoms, 105 k-points, spin-polarised, cell with vacuum): 7 s on one H100 GPU.", "r²SCAN single point, 3 runs (spin-polarised): from 76 s (10 atoms, 441 k-points, cell with vacuum) to 6.4 min (5 atoms, 3,255 k-points) on 4 vCPUs (Intel Xeon), summing to 9.4 min.", "r²SCAN single point, 4 runs (spin-polarised): from 75 s (5 atoms, 3,654 k-points) to 5.0 min (25 atoms, 126 k-points, cell with vacuum) on 16 vCPUs, summing to 12 min.", "Together these used 6.7 vCPU-hours and 14 s of an H100.", "These runs were for 4 cuts of its faces together."]}}